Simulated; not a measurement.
{"series": "on α-cristobalite SiO₂(101) with 4.9 single silanols per nm²: first HfL₄ binds at O–H and loses L as HL; and in this step H₂S replaces the grafted group's L with SH, releasing HL", "what_changes": "the ligand L", "about": "These values are gathered from the members' own records, and the series may have further members that aren't given here. A pair of members is compared in the methods that have both. The methods disagree on it if two put it in opposite orders, each by more than any stated margin, and it's otherwise too close to tell if one is within that margin. Signs are counted likewise. A percentage is null where the mean size is within the margin. Agreement between methods doesn't show that they're right.", "quantities": [{"quantity": "the barrier from the lowest earlier minimum on the surface to the saddle, in eV"}, {"quantity": "the largest rise on the whole way from the reactants to the products, any desorption included, in eV"}, {"quantity": "the saddle's energy from the gas, in eV"}, {"quantity": "the adsorption energy, in eV", "methods_and_checks": ["Plane-wave PAW DFT on slabs in the DFT code, with no zero-point terms. A learned potential proposed the structures, r²SCAN+rVV10 converged them, and any other method is a single point on those. This sort of step missed our check against measurements. Against 4 measured apparent activation energies, of silanes with silica's OH and of water with Al–CH₃, with zero-point terms added, r²SCAN+rVV10 was off by 0.27 eV on average (31% of their mean size), and too low in 2. On the same structures the error was 0.26 eV (30%) in HSE06-D3(BJ), 0.28 eV (33%) in rev-vdW-DF2, 0.48 eV (56%) in RPBE. Of 5 differences over 0.3 eV between those cases, r²SCAN+rVV10 had the right sign in 3, and was off by 0.45 eV (55%) on average. One reference was measured in supercritical CO₂, and one is our slope through two measured rates. No barrier of a metal precursor, or on a nitride, was checked. As a rough test of energies, one molecule's ligand exchanges in r²SCAN+rVV10 released this share of a whole cycle's measured heat, which includes the film's condensation: 72% for Al₂O₃. RPBE has no dispersion term, so can put a state that dispersion binds, as it does a large adsorbed molecule, far too high. The methods' agreement is therefore also counted without it."], "members": [{"member": "Br", "r²SCAN+rVV10": -0.52, "HSE06-D3(BJ)": -0.52, "rev-vdW-DF2": -0.45, "RPBE": 0.02, "ωB97M-V": -0.51}, {"member": "Cl", "note": "Its own record lists a doubt.", "r²SCAN+rVV10": -0.55, "HSE06-D3(BJ)": -0.53, "rev-vdW-DF2": -0.47, "RPBE": -0.03, "ωB97M-V": -0.54}, {"member": "I", "r²SCAN+rVV10": -0.53, "HSE06-D3(BJ)": -0.61, "rev-vdW-DF2": -0.52, "RPBE": -0.19, "ωB97M-V": -0.46}, {"member": "NEtMe", "note": "Its own record lists a doubt.", "r²SCAN+rVV10": -0.48, "HSE06-D3(BJ)": -0.51, "rev-vdW-DF2": -0.45, "RPBE": 0.08, "ωB97M-V": -0.46}, {"member": "NEt₂", "note": "Its own record lists a doubt.", "r²SCAN+rVV10": -0.46, "HSE06-D3(BJ)": -0.52, "rev-vdW-DF2": -0.43, "RPBE": -0.02, "ωB97M-V": -0.44}, {"member": "OMe", "r²SCAN+rVV10": -0.48, "HSE06-D3(BJ)": -0.41, "rev-vdW-DF2": -0.39, "RPBE": 0.16, "ωB97M-V": -0.45}], "agreement": {"margin": 0.03, "all methods but RPBE": {"on_each_member's_sign": {"agree": 6, "disagree": 0}, "on_each_pair's_order": {"agree": 2, "disagree": 2, "too_close_to_tell": 11}}, "all methods": {"on_each_member's_sign": {"agree": 1, "disagree": 2, "too_close_to_tell": 3}, "on_each_pair's_order": {"agree": 2, "disagree": 3, "too_close_to_tell": 10}}, "HSE06-D3(BJ) against r²SCAN+rVV10": {"on_each_member's_sign": {"agree": 6, "disagree": 0}, "on_each_pair's_order": {"agree": 5, "disagree": 0, "too_close_to_tell": 10}, "mean_difference": -0.0133, "mean_absolute_difference_as_percent_of_the_mean_size": 8.6, "mean_absolute_difference_in_changes_between_members_as_percent_of_their_mean_size": 159.4}, "rev-vdW-DF2 against r²SCAN+rVV10": {"on_each_member's_sign": {"agree": 6, "disagree": 0}, "on_each_pair's_order": {"agree": 6, "disagree": 0, "too_close_to_tell": 9}, "mean_difference": 0.0517, "mean_absolute_difference_as_percent_of_the_mean_size": 10.3, "mean_absolute_difference_in_changes_between_members_as_percent_of_their_mean_size": 92.2}, "ωB97M-V against r²SCAN+rVV10": {"on_each_member's_sign": {"agree": 6, "disagree": 0}, "on_each_pair's_order": {"agree": 6, "disagree": 0, "too_close_to_tell": 9}, "mean_difference": 0.0267, "mean_absolute_difference_as_percent_of_the_mean_size": 5.3, "mean_absolute_difference_in_changes_between_members_as_percent_of_their_mean_size": 56.2}, "RPBE against r²SCAN+rVV10": {"on_each_member's_sign": {"agree": 1, "disagree": 2, "too_close_to_tell": 3}, "on_each_pair's_order": {"agree": 7, "disagree": 1, "too_close_to_tell": 7}, "mean_difference": 0.507, "mean_absolute_difference_as_percent_of_the_mean_size": 100.7, "mean_absolute_difference_in_changes_between_members_as_percent_of_their_mean_size": 293.7}}}, {"quantity": "the reaction energy, in eV", "methods_and_checks": ["Plane-wave PAW DFT on slabs in the DFT code, with no zero-point terms. A learned potential proposed the structures, r²SCAN+rVV10 converged them, and any other method is a single point on those. This sort of step missed our check against measurements. Against 4 measured apparent activation energies, of silanes with silica's OH and of water with Al–CH₃, with zero-point terms added, r²SCAN+rVV10 was off by 0.27 eV on average (31% of their mean size), and too low in 2. On the same structures the error was 0.26 eV (30%) in HSE06-D3(BJ), 0.28 eV (33%) in rev-vdW-DF2, 0.48 eV (56%) in RPBE. Of 5 differences over 0.3 eV between those cases, r²SCAN+rVV10 had the right sign in 3, and was off by 0.45 eV (55%) on average. One reference was measured in supercritical CO₂, and one is our slope through two measured rates. No barrier of a metal precursor, or on a nitride, was checked. As a rough test of energies, one molecule's ligand exchanges in r²SCAN+rVV10 released this share of a whole cycle's measured heat, which includes the film's condensation: 72% for Al₂O₃. RPBE has no dispersion term, so can put a state that dispersion binds, as it does a large adsorbed molecule, far too high. The methods' agreement is therefore also counted without it."], "members": [{"member": "Br", "r²SCAN+rVV10": 0.6, "HSE06-D3(BJ)": 0.59, "rev-vdW-DF2": 0.55, "RPBE": 0.54, "ωB97M-V": 0.63}, {"member": "Cl", "note": "Its own record lists a doubt.", "r²SCAN+rVV10": 0.61, "HSE06-D3(BJ)": 0.56, "rev-vdW-DF2": 0.57, "RPBE": 0.6, "ωB97M-V": 0.63}, {"member": "I", "r²SCAN+rVV10": 0.45, "HSE06-D3(BJ)": 0.5, "rev-vdW-DF2": 0.4, "RPBE": 0.32, "ωB97M-V": 0.49}, {"member": "NEtMe", "note": "Its own record lists a doubt.", "r²SCAN+rVV10": -0.48, "HSE06-D3(BJ)": -0.57, "rev-vdW-DF2": -0.46, "RPBE": -0.99, "ωB97M-V": -0.43}, {"member": "NEt₂", "note": "Its own record lists a doubt.", "r²SCAN+rVV10": -0.46, "HSE06-D3(BJ)": -0.56, "rev-vdW-DF2": -0.46, "RPBE": -1.24, "ωB97M-V": -0.38}, {"member": "OMe", "r²SCAN+rVV10": 0.3, "HSE06-D3(BJ)": 0.19, "rev-vdW-DF2": 0.31, "RPBE": 0.2, "ωB97M-V": 0.29}], "agreement": {"margin": 0.03, "all methods but RPBE": {"on_each_member's_sign": {"agree": 6, "disagree": 0}, "on_each_pair's_order": {"agree": 13, "disagree": 0, "too_close_to_tell": 2}}, "all methods": {"on_each_member's_sign": {"agree": 6, "disagree": 0}, "on_each_pair's_order": {"agree": 13, "disagree": 1, "too_close_to_tell": 1}}, "HSE06-D3(BJ) against r²SCAN+rVV10": {"on_each_member's_sign": {"agree": 6, "disagree": 0}, "on_each_pair's_order": {"agree": 13, "disagree": 0, "too_close_to_tell": 2}, "mean_difference": -0.0517, "mean_absolute_difference_as_percent_of_the_mean_size": 14.1, "mean_absolute_difference_in_changes_between_members_as_percent_of_their_mean_size": 12.6}, "rev-vdW-DF2 against r²SCAN+rVV10": {"on_each_member's_sign": {"agree": 6, "disagree": 0}, "on_each_pair's_order": {"agree": 13, "disagree": 0, "too_close_to_tell": 2}, "mean_difference": -0.0183, "mean_absolute_difference_as_percent_of_the_mean_size": 5.9, "mean_absolute_difference_in_changes_between_members_as_percent_of_their_mean_size": 6.5}, "ωB97M-V against r²SCAN+rVV10": {"on_each_member's_sign": {"agree": 6, "disagree": 0}, "on_each_pair's_order": {"agree": 13, "disagree": 0, "too_close_to_tell": 2}, "mean_difference": 0.035, "mean_absolute_difference_as_percent_of_the_mean_size": 7.9, "mean_absolute_difference_in_changes_between_members_as_percent_of_their_mean_size": 6.3}, "RPBE against r²SCAN+rVV10": {"on_each_member's_sign": {"agree": 6, "disagree": 0}, "on_each_pair's_order": {"agree": 13, "disagree": 0, "too_close_to_tell": 2}, "mean_difference": -0.265, "mean_absolute_difference_as_percent_of_the_mean_size": 54.8, "mean_absolute_difference_in_changes_between_members_as_percent_of_their_mean_size": 59.6}}}]}